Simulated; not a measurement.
{"formula": "Ba2ZnAs2", "space_group": "Ibam", "property": "infrared spectrum", "method": {"name": "r²SCAN+rVV10, from the harmonic vibrations at Γ and the Born charges, with the response to a field in r²SCAN", "program": "dft", "known_error": "In our tests of r²SCAN on 200 measured infrared and Raman lines of 41 crystals, half of the frequencies were within 1.6% and nine in ten within 7%, soft ones worst, but no intensity was compared with a measurement."}, "notes": ["By symmetry, the optical modes are 4Ag + 5B1g + 3B2g + 3B3g, seen in Raman spectra alone; 2B1u + 4B2u + 4B3u, seen in infrared spectra alone; and 2Au, seen in neither.", "The lines are at their harmonic, transverse frequencies. Stability away from Γ wasn't calculated. Intensities are areas, averaged over directions and for a mole of the formula as it's written. A relative one has the largest as 100, and is null where symmetry forbids the line. Brackets give the direction of the field that is absorbed. Only the main shares of the kinetic energy are given. A line with no motion named may still stretch bonds."], "caution": "Some of these results are doubtful; see the notes after them.", "structure": {"cell": {"a": 6.873, "b": 13.428, "c": 6.545}, "sites": [["Ba", "8j", 0.1959, 0.3609, 0], ["Zn", "4a", 0, 0, 0.25], ["As", "8j", 0.2012, 0.1074, 0]], "relaxed_in": "r²SCAN+rVV10", "starting_structure": "a measured one from the Crystallography Open Database"}, "values": {"infrared_active_lines": 10, "strongest_line_cm-1": 155, "its_intensity_km_per_mol": 355, "total_intensity_km_per_mol": 1378, "highest_polar_longitudinal_frequency_cm-1": 200, "lines": [{"frequency_cm-1": 67, "symmetry": "B3u (∥ a)", "relative_intensity": 0, "raman_active": false, "kinetic_energy": "Ba 87%"}, {"frequency_cm-1": 67, "symmetry": "B3g", "relative_intensity": null, "raman_active": true, "kinetic_energy": "Ba 93%"}, {"frequency_cm-1": 71, "symmetry": "B1g", "relative_intensity": null, "raman_active": true, "kinetic_energy": "Ba 74%, As 25%"}, {"frequency_cm-1": 74, "symmetry": "B2u (∥ b)", "relative_intensity": 7, "raman_active": false, "kinetic_energy": "Ba 83%"}, {"frequency_cm-1": 77, "symmetry": "B1g", "relative_intensity": null, "raman_active": true, "kinetic_energy": "Ba 85%"}, {"frequency_cm-1": 77, "symmetry": "Ag", "relative_intensity": null, "raman_active": true, "kinetic_energy": "Ba 94%"}, {"frequency_cm-1": 82, "symmetry": "Au", "relative_intensity": null, "raman_active": false, "kinetic_energy": "Ba 98%"}, {"frequency_cm-1": 85, "symmetry": "B2g", "relative_intensity": null, "raman_active": true, "kinetic_energy": "Ba 85%, Zn 15%"}, {"frequency_cm-1": 92, "symmetry": "B1g", "relative_intensity": null, "raman_active": true, "kinetic_energy": "As 74%, Ba 23%"}, {"frequency_cm-1": 96, "symmetry": "B1u (∥ c)", "relative_intensity": 71, "raman_active": false, "kinetic_energy": "Ba 44%, As 40%, Zn 16%"}, {"frequency_cm-1": 98, "symmetry": "Ag", "relative_intensity": null, "raman_active": true, "kinetic_energy": "Ba 82%, As 18%"}, {"frequency_cm-1": 103, "symmetry": "B3u (∥ a)", "relative_intensity": 81, "raman_active": false, "kinetic_energy": "As 66%, Ba 34%"}, {"frequency_cm-1": 112, "symmetry": "B2u (∥ b)", "relative_intensity": 6, "raman_active": false, "kinetic_energy": "As 89%"}, {"frequency_cm-1": 114, "symmetry": "B3g", "relative_intensity": null, "raman_active": true, "kinetic_energy": "As 62%, Zn 37%"}, {"frequency_cm-1": 114, "symmetry": "B2g", "relative_intensity": null, "raman_active": true, "kinetic_energy": "As 49%, Zn 42%"}, {"frequency_cm-1": 117, "symmetry": "Ag", "relative_intensity": null, "raman_active": true, "kinetic_energy": "As 77%, Ba 23%"}, {"frequency_cm-1": 124, "symmetry": "B2u (∥ b)", "relative_intensity": 53, "raman_active": false, "kinetic_energy": "Ba 53%, As 37%"}, {"frequency_cm-1": 132, "symmetry": "B1g", "relative_intensity": null, "raman_active": true, "kinetic_energy": "As 60%, Zn 28%"}, {"frequency_cm-1": 133, "symmetry": "B3u (∥ a)", "relative_intensity": 11, "raman_active": false, "kinetic_energy": "As 74%, Ba 16%"}, {"frequency_cm-1": 153, "symmetry": "Au", "relative_intensity": null, "raman_active": false, "kinetic_energy": "As 98%"}, {"frequency_cm-1": 155, "symmetry": "B1u (∥ c)", "relative_intensity": 100, "raman_active": false, "kinetic_energy": "Zn 70%, As 30%", "motion": "stretches Zn–As"}, {"frequency_cm-1": 159, "symmetry": "B3g", "relative_intensity": null, "raman_active": true, "kinetic_energy": "Zn 57%, As 36%", "motion": "stretches Zn–As"}, {"frequency_cm-1": 161, "symmetry": "B2g", "relative_intensity": null, "raman_active": true, "kinetic_energy": "As 50%, Zn 43%", "motion": "stretches Zn–As"}, {"frequency_cm-1": 172, "symmetry": "Ag", "relative_intensity": null, "raman_active": true, "kinetic_energy": "As 99%", "motion": "stretches Zn–As"}, {"frequency_cm-1": 176, "symmetry": "B3u (∥ a)", "relative_intensity": 22, "raman_active": false, "kinetic_energy": "Zn 66%, As 27%", "motion": "stretches Zn–As"}, {"frequency_cm-1": 179, "symmetry": "B2u (∥ b)", "relative_intensity": 36, "raman_active": false, "kinetic_energy": "Zn 60%, As 35%", "motion": "stretches Zn–As"}, {"frequency_cm-1": 197, "symmetry": "B1g", "relative_intensity": null, "raman_active": true, "kinetic_energy": "Zn 57%, As 38%", "motion": "stretches Zn–As"}]}, "ground_state": {"method": "r²SCAN+rVV10", "program": "dft", "energy_above_hull_meV_per_atom": 0, "magnetic_order": "none"}, "notes_on_the_results": {"notes": ["The second strongest line, at 103 cm⁻¹, is 81% as strong as the strongest, so a small error could make them change places.", "The Born charges, as means over directions and each element's atoms, are 2.64 for Ba, 1.59 for Zn and −3.43 for As.", "The remaining notes are on the crystal's structure and ground state.", "Learned potentials relaxed some other structures of this formula and put them higher, and DFT didn't calculate them, so one may still be lower.", "At its size, the gap in r²SCAN+rVV10 is typically 20 to 40% too narrow, by our tests, and can be under half the real one."]}, "run_times": {"this_property": ["r²SCAN+rVV10 finite-difference Γ-point phonons with their ground state (10 atoms, 75 k-points): 37 s on 16 vCPUs (AMD EPYC).", "r²SCAN DFPT permittivity and Born charges with their ground state (10 atoms, 75 k-points, 400-point k-mesh for the density and further k-points of its own for the field's response): 78 s on 16 vCPUs (AMD EPYC).", "Together these used 31 vCPU-minutes."]}}